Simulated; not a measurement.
{"formula": "Ti2NbAuN", "space_group": "P4/mmm", "property": "relaxed structure and formation energy", "method": {"name": "r²SCAN", "program": "our DFT code", "known_error": "On compounds other than oxides and halides in our tests, it missed measured formation enthalpies by 0.06 eV per atom and volumes by 1.6% on average. Its competing phases and elements may have used any of our builds. Put on one zero, their energies agreed within 0.13 meV per atom in nine of ten, but about one magnetic run in fifty ended in another state."}, "notes": ["A learned potential took the relaxation's first steps, and DFT finished it. No distortion of lower symmetry was looked for, except any that an order of spins or orbitals brings, so the crystal may be unstable against one.", "The values with spin–orbit coupling rest on a further run, with no atom moved and the spins started along c. All the others leave it out. In our tests on six compounds, our DFT code and VASP differed by 0.01 eV per atom on average in the coupling's effect on the formation energy.", "The hull is built from a list of measured and predicted phases of these elements, in the same method. Most of those were relaxed by a learned potential and then loosely by DFT, which in a few left the potential's cell as it was.", "In our tests the cohesive energies of 22 transition metals missed by 0.4 eV per atom on average, and a compound carries its elements' errors in proportion.", "The states at the Fermi level are averaged over about 0.1 eV.", "The formation energy is relative to ω-Ti (lower in r²SCAN than its usual form), bcc Nb, fcc Au and N₂ molecules.", "Our list of phases has no other structure of this formula, so none was compared.", "r²SCAN can give a metal moments that are too large, or that the real one lacks, and can choose the wrong order."], "caution": "Some of these results are doubtful; see the notes after them.", "structure": {"cell": {"a": 4.123, "c": 4.248}, "sites": [["Ti", "2e", 0, 0.5, 0.5], ["Nb", "1a", 0, 0, 0], ["Au", "1c", 0.5, 0.5, 0], ["N", "1b", 0, 0, 0.5]], "relaxed_in": "r²SCAN", "before_relaxation": {"source": "a calculated one from the Alexandria database", "space_group": "P4/mmm", "cell": {"a": 4.153, "c": 4.262}, "sites": [["Ti", "2e", 0, 0.5, 0.5], ["Nb", "1a", 0, 0, 0], ["Au", "1c", 0.5, 0.5, 0], ["N", "1b", 0, 0, 0.5]]}}, "values": {"formation_energy_eV_per_atom": -0.952, "energy_above_hull_meV_per_atom": 62, "cohesive_energy_eV_per_atom": 5.75, "band_gap_eV": 0.0, "states_at_fermi_level_per_eV_per_atom": 0.47, "unenhanced_sommerfeld_coefficient_mJ_per_K2_per_mol_of_atoms": 1.1, "density_g_per_cm3": 9.19, "volume_Å3_per_atom": 14.44, "magnetic_order": "ferrimagnetic", "kind_of_order_is_decided_in_this_method": false, "net_moment_μB_per_formula_unit": 0.32, "formation_energy_with_spin_orbit_eV_per_atom": -0.971, "band_gap_with_spin_orbit_eV": 0.0, "states_at_fermi_level_with_spin_orbit_per_eV_per_atom": 0.5, "dimensions_of_bonding": 3, "is_polar": false, "nearest_neighbours_Å": {"Ti–N": 2.06, "Nb–N": 2.12, "Nb–Au": 2.92}, "neighbours": {"Ti": "2 N at 2.06 Å (180° apart), 4 Ti at 2.92 Å, 4 Nb at 2.96 Å and 4 Au at 2.96 Å", "Nb": "2 N at 2.12 Å (180° apart), 4 Au at 2.92 Å and 8 Ti at 2.96 Å", "Au": "4 Nb at 2.92 Å and 8 Ti at 2.96 Å [cuboctahedron]", "N": "4 Ti at 2.06 Å and 2 Nb at 2.12 Å [NTi₄Nb₂ octahedron]"}, "lowest_mixture_of_other_formulas": [{"formula": "Ti2AuN", "space_group": "Cmcm", "share_of_atoms": 0.468, "formation_energy_eV_per_atom": -1.259, "structure_is_from": "Alexandria"}, {"formula": "Nb13Au3", "space_group": "Pmmm", "share_of_atoms": 0.246, "formation_energy_eV_per_atom": -0.11, "structure_is_by_analogy": true}, {"formula": "Ti3AuN", "space_group": "Pm-3m", "share_of_atoms": 0.185, "formation_energy_eV_per_atom": -1.138, "structure_is_from": "Alexandria"}, {"formula": "Ti6N5", "space_group": "C2/m", "share_of_atoms": 0.102, "formation_energy_eV_per_atom": -1.854, "structure_is_from": "Alexandria"}], "energy_above_that_mixture_meV_per_atom": 62}, "notes_on_the_results": {"notes": ["The magnetic order is undecided, since the lowest states are too close to rank with confidence."]}, "run_times": {"relaxation_and_ground_state": ["The learned potential PET-MAD, first guess at the structure, which DFT may not use (5 atoms): 11 s on 4 vCPUs (Intel Xeon).", "Our DFT code, r²SCAN single point, 12 runs: from 6 s (5 atoms, 432 k-points, light settings) to 53 s (10 atoms, 576 k-points, spin-polarised) on 4 vCPUs (AMD EPYC), summing to 4.5 min.", "Our DFT code, r²SCAN relaxation (5 atoms, 588 k-points, spin-polarised, 5 steps): 24 s on 4 vCPUs (AMD EPYC).", "Our DFT code, r²SCAN relaxation, 2 runs (spin-polarised, 4 steps): 6 s (5 atoms, 1,152 k-points) and 13 s (10 atoms, 294 k-points) on 16 vCPUs (AMD EPYC).", "Our DFT code, r²SCAN single point (10 atoms, 6×6×6 k-mesh, spin-polarised, light settings): 15 s on 16 vCPUs (AMD EPYC).", "Our DFT code, r²SCAN single point with band energies (10 atoms, 576 k-points, bands at 160 k-points, spin-polarised): 18 s on 16 vCPUs (AMD EPYC).", "Our DFT code, r²SCAN single point with density of states (10 atoms, 128 k-points, 1,024-point k-mesh for the density of states, spin-polarised): 14 s on 16 vCPUs (AMD EPYC).", "Our DFT code, r²SCAN+SOC single point with density of states (10 atoms, 128 k-points, 1,024-point k-mesh for the density of states): 30 s on 16 vCPUs (AMD EPYC).", "Together these used 46 vCPU-minutes."]}}